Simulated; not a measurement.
{"formula": "Cs3RhO3", "space_group": "Cmcm", "property": "band gap", "method": {"name": "HSE06, without phonons or spin–orbit coupling, but for the values that name the coupling", "program": "dft", "known_error": "In our tests on 13 compounds of Ru, Rh or Os without moments, to which it gave under 2.3 eV, HSE06's gap was always wider than the measured one, by 0.35 eV on average."}, "notes": ["HSE06's band edges were sought on its k-mesh, at points where the ground state's bands lie at or near their edges, and where its own levels pointed to a narrower gap. So a place that symmetry doesn't fix is usually taken from those bands, and is only rough.", "Coordinates of k are in the reciprocal axes of the conventional cell."], "values": {"band_gap_eV": 2.42, "gap_type": "indirect", "valence_top_at": "zone-boundary point k = (0, 1, 0)", "conduction_bottom_at": "near k = (0.5, 0.5, 0.38)", "least_direct_gap_eV": 2.49, "least_direct_gap_at": "zone-boundary point k = (0.5, 0.5, 0)", "band_gap_with_spin_orbit_eV": 2.4}, "structure": {"cell": {"a": 9.601, "b": 11.923, "c": 6.056}, "sites": [["Cs", "4c", 0, 0.11, 0.25], ["Cs", "8g", 0.1953, 0.3868, 0.25], ["Rh", "4c", 0, 0.7079, 0.25], ["O", "4c", 0, 0.8626, 0.25], ["O", "8g", 0.1688, 0.636, 0.25]], "relaxed_in": "r²SCAN+rVV10", "starting_structure": "a calculated one from the Alexandria database"}, "ground_state": {"method": "r²SCAN+rVV10", "program": "dft", "energy_above_hull_meV_per_atom": 16, "band_gap_eV": 1.03, "magnetic_order": "none"}, "notes_on_the_results": {"notes": ["The gap with spin–orbit coupling is HSE06's, less the 0.02 eV that the coupling takes from the gap in r²SCAN on this structure.", "The remaining notes are on the crystal's structure and ground state.", "The crystal's relaxation began in space group P2_1/m with 14 atoms in the primitive cell, and ended within 0.03 Å of the higher symmetry of space group Cmcm."]}, "run_times": {"this_property": ["HSE06 single point with band energies (14 atoms, 54 k-points, bands at 10 k-points): 39 s on 16 vCPUs (AMD EPYC).", "r²SCAN single point (14 atoms, 24 k-points): 12 s on 4 vCPUs (Intel Xeon).", "r²SCAN single point (14 atoms, 120 k-points): 7 s on 16 vCPUs (AMD EPYC).", "r²SCAN single point with band energies, 2 runs (14 atoms, 24 k-points): 8 s (bands at 68 k-points) and 13 s (bands at 92 k-points) on 16 vCPUs (AMD EPYC).", "r²SCAN single point with band energies, 2 runs (14 atoms, 24 k-points): 13 s (bands at 8 k-points) and 22 s (bands at 31 k-points) on 4 vCPUs (Intel Xeon).", "r²SCAN+SOC single point with band energies (14 atoms, 24 k-points, with a search for the band edges over many further k-points): 11 s on 16 vCPUs (AMD EPYC).", "Together these used 24 vCPU-minutes.", "Of these, the runs added for a study of the band edges with spin–orbit coupling (methods run: r²SCAN, r²SCAN+SOC) used 14 vCPU-minutes.", "A calculation may also rest on runs that weren't added for it."]}}